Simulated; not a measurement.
{"formula": "Mg3Si6As8", "space_group": "P4_332", "property": "relaxed structure and formation energy", "method": {"name": "r²SCAN", "program": "dft", "known_error": "On compounds other than oxides and halides in our tests, it missed measured formation enthalpies by 0.06 eV per atom and volumes by 1.6% on average. Its competing phases and elements may have used any of our builds. Put on one zero, their energies agreed within 0.13 meV per atom in nine of ten, but about one magnetic run in fifty ended in another state."}, "notes": ["A learned potential took the relaxation's first steps, and DFT finished it. No distortion of lower symmetry was looked for, except any that an order of spins or orbitals brings, so the crystal may be unstable against one.", "The hull is built from a list of measured and predicted phases of these elements, in the same method. Most of those were relaxed by a learned potential and then loosely by DFT, which in a few left the potential's cell as it was.", "A label such as Mg1 counts that element's sites, in the structure's order.", "The formation energy is relative to hcp Mg, diamond Si and black As (not its usual form).", "Our list of phases has no other structure of this formula, so none was compared.", "The gap in r²SCAN is typically 20 to 30% too narrow, by our tests."], "structure": {"cell": {"a": 11.657}, "sites": [["Mg", "4a", 0.125, 0.125, 0.125], ["Mg", "8c", 0.4893, 0.4893, 0.4893], ["Si", "24e", 0.051, 0.3208, 0.4184], ["As", "8c", 0.3554, 0.3554, 0.3554], ["As", "24e", 0.111, 0.1345, 0.3721]], "relaxed_in": "r²SCAN", "before_relaxation": {"source": "a calculated one from the Open Quantum Materials Database", "space_group": "P4_332", "cell": {"a": 11.728}, "sites": [["Mg", "4a", 0.125, 0.125, 0.125], ["Mg", "8c", 0.4893, 0.4893, 0.4893], ["Si", "24e", 0.0508, 0.3209, 0.4182], ["As", "8c", 0.3557, 0.3557, 0.3557], ["As", "24e", 0.1102, 0.1337, 0.3703]]}}, "values": {"formation_energy_eV_per_atom": -0.332, "energy_above_hull_meV_per_atom": 0, "cohesive_energy_eV_per_atom": 3.63, "band_gap_eV": 2.01, "gap_is_direct": true, "least_direct_gap_eV": 2.01, "density_g_per_cm3": 3.53, "volume_Å3_per_atom": 23.3, "magnetic_order": "none", "dimensions_of_bonding": 3, "is_polar": false, "nearest_neighbours_Å": {"Si–Si": 2.31, "Si–As": 2.34, "Mg–As": 2.59}, "neighbours": {"Mg1": "6 As at 2.89 Å [MgAs₆ octahedron, angles 84 to 95°]", "Mg2": "4 As (3 at 2.59 and 1 at 2.70 Å) [MgAs₄ tetrahedron]", "Si": "1 Si at 2.31 Å and 3 As (1 at 2.34, 1 at 2.35 and 1 at 2.43 Å) [SiAs₃, with angles of 107, 117 and 120°]", "As1": "3 Si at 2.43 Å and 1 Mg at 2.70 Å", "As2": "2 Si at 2.34 and 2.35 Å (93° apart) and 2 Mg at 2.59 and 2.89 Å"}, "shortest_distances_of_other_pairs_Å": {"Mg–Si": 3.84}, "lowest_mixture_of_other_formulas": [{"formula": "MgSiAs2", "space_group": "I-42d", "share_of_atoms": 0.706, "formation_energy_eV_per_atom": -0.421, "structure_is_from": "the Materials Project"}, {"formula": "SiAs", "space_group": "Cmc2_1", "share_of_atoms": 0.235, "formation_energy_eV_per_atom": -0.124, "structure_is_by_analogy": true}, {"formula": "Si", "share_of_atoms": 0.059}], "energy_above_that_mixture_meV_per_atom": -5}, "notes_on_the_results": {"notes": ["Through its 6 As, Mg1 shares corners with 6 Mg (Mg–As–Mg 129°) and 12 Si. Through its 4 As, Mg2 shares corners with 3 Mg (Mg–As–Mg 129°) and 9 Si. Through its 3 As, Si shares corners with 5 Mg and 4 Si (Si–As–Si 93 to 100°).", "No moments survive from a start with parallel spins.", "The band gap is direct, at a point near k = (0.42, 0.42, 0.41). Here k is in the reciprocal axes of the conventional cell."]}, "run_times": {"relaxation_and_ground_state": ["The learned potential PET-MAD, first guess at the structure, which DFT may not use (68 atoms): 12 s on 4 vCPUs (AMD EPYC).", "r²SCAN single point, 2 runs (68 atoms): 33 s (32 k-points) and 52 s (2×2×2 k-mesh, spin-polarised) on 16 vCPUs (Intel Xeon).", "r²SCAN relaxation (68 atoms, 2×2×2 k-mesh, 5 steps): 32 s on 16 vCPUs (Intel Xeon).", "r²SCAN single point with band energies, 5 runs (68 atoms, 2×2×2 k-mesh): from 26 s (bands at 6 k-points) to 1.9 min (bands at 39 k-points) on 16 vCPUs, summing to 4.5 min.", "Together these used 1.7 vCPU-hours."]}}